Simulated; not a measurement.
{"layers_of": "CoCp", "formula": "CoC5H5", "series": "Only the coverage changes.", "abbreviations": {"Cp": "cyclopentadienyl, C5H5"}, "face": "Co(0001)", "about": "Part of a network of reactions for the thermal atomic layer deposition of Co on itself. The slab was cut from the crystal at rev-vdW-DF2's lattice (a = 2.478, c = 4.003 Å), and is 6.0 Å thick, with its lowest 50% of atoms held. It's a magnet in rev-vdW-DF2, with up to 1.7 μB on an atom, and the learned potentials that proposed its structures take no spin. In rev-vdW-DF2's tests of this slab with Cl, CO and an adatom, a finer k-mesh than the energies' moved an energy of adsorption by up to 0.02 eV (1.2%), a wider cell (where the site was the same) by 0.01 eV (0.7%), and more held layers by 0.02 eV (0.9%), where the percentages are of those energies' mean size. r²SCAN+rVV10 makes the clean slab a stronger magnet than rev-vdW-DF2 does (1.80 μB an atom against 1.67), and can stand apart on it: counted from CH₄ and H₂, it puts a C atom 0.67 eV higher, against at most 0.13 on the pure metals without spin.", "method": "Plane-wave PAW DFT in our DFT code. rev-vdW-DF2 made the structures and vibrations, from starts that learned potentials proposed, and r²SCAN+rVV10, optB88-vdW and RPBE are single points on those structures. optB88-vdW is close kin to rev-vdW-DF2, so their agreement shows little. RPBE has no dispersion, so it binds large fragments too weakly, to the slab and to each other. A star marks what is adsorbed. Energies are electronic, with no zero-point energy unless they say so. PET-MAD ran with D3 dispersion. The slab is Co64, with its lowest 32 atoms held, in a cell of 0.85 nm² by 25 Å, with a dipole correction. Its k-mesh is 2×2 shifted for structures and 3×3 shifted for energies, which are extrapolated from a Gaussian smearing of 0.2 eV. Each energy had a search for lower electronic states. rev-vdW-DF2's also tested for a magnet, and the other methods have spin only where it found one. Each layer is the lowest that was found with every copy whole and touching the slab, and with no atom of the slab over about 1.8 Å from its site. It has to repeat with the cell, so an order that doesn't fit is missed. Copies may not come within bonding distance, of about 1.25 single bonds, except by metal, Si or B atoms, or as bare P. Nothing here tests a layer against breaking up, or against a compound of the film. The cell holds only a few copies, and some counts can't pack evenly in it. So where the binding jumps, and by how much, depends on the cell as well as on the ligand. ", "known_errors": ["Against 9 binding energies of H, O and small molecules on Ru, Rh and Ir, derived from measurements, the mean absolute error was 0.33 eV (29% of the mean size) in rev-vdW-DF2, 0.49 (43%) in r²SCAN+rVV10, 0.33 (29%) in optB88-vdW and 0.29 (25%) in RPBE. In rev-vdW-DF2, all of them were too strong. RPBE's error is mostly that of NH₃ and two alkanes, which it binds too weakly or not at all. In rev-vdW-DF2, 7 differences between them of over 0.2 eV (0.61 on average) were 25% off, and 100% had the right sign. So rev-vdW-DF2 missed our pass mark (0.2 eV and 25%, with differences under 50% off and 85% right in sign). Trends between faces are barely tested. No measured case had a halogen, a precursor or a large ligand, or was on Mo or a compound.", "Against the 7 densest layers seen in vacuum on Ru and Rh, the mean absolute error was 0.10 of a layer (17% of the mean size) in rev-vdW-DF2, 0.14 (23%) in r²SCAN+rVV10, 0.10 (17%) in optB88-vdW and 0.08 (14%) in RPBE. Ours end where one more molecule binds by under 30 kT, partly at assumed temperatures, and Cl's and Br's were 56% and 31% too dense in rev-vdW-DF2, though slow sticking may limit the measured ones. Against 2 measured falls of binding with coverage on Ru, the mean absolute error was 0.18 eV (41% of the mean size) in rev-vdW-DF2, 0.15 (34%) in r²SCAN+rVV10, 0.18 (40%) in optB88-vdW and 0.07 (16%) in RPBE. So rev-vdW-DF2 met our pass mark (20% in the layers, and 0.2 eV and 50% in the falls). No measured case was of a large ligand, or on Mo or a compound.", "For 42 random fragments and faces, a search twice as long from another seed differed by 0.010 eV a copy on average over 216 counts (4% of their mean change with coverage), and 0.24 at worst, where no atom of the slab had moved by over 0.8 Å. Where one had, it was 0.037 eV a copy on average over 69 counts (11% of their mean change with coverage), and 0.23 at worst.", "In 54 random cases with no spin in the narrower cells, VASP's r²SCAN+rVV10 gave the changes in a copy's mean energy with coverage within 0.011 eV of this program's on average (2.4% of their mean size), and 0.05 eV at worst."], "search": "At each count the learned potential PET-MAD began 64 to 96 relaxations, of ordered and random arrangements and of changes to the lowest. Another learned potential also ranked the lowest, with short anneals. DFT relaxed up to 4 of each count, and a lower one may exist.", "reaction": "Co(solid) + 5 CH4(g) → Co(Cp)* + 7.5 H2(g)", "how_to_read": "A further copy's energy is the mean for those added since the row before. Structures have z from the clean slab's highest atom, and leave out H. Distances between copies leave out H.", "clean_face_in_rev-vdW-DF2": {"sides_Å": [[9.91, 0.0], [-4.96, 8.58]], "repeats_of_its_smallest_cell": 16, "work_function_eV": 5.21, "highest_atoms_Å": "Co 0.00 1.43 -1.94; Co -1.24 3.57 -1.94; Co -2.48 5.72 -1.94; Co -3.72 7.87 -1.94; Co 2.48 1.43 -1.94; Co 1.24 3.57 -1.94; Co 0.00 5.72 -1.94; Co -1.24 7.87 -1.94; Co 4.96 1.43 -1.94; Co 3.72 3.57 -1.94; Co 2.48 5.72 -1.94; Co 1.24 7.87 -1.94; Co 7.44 1.43 -1.94; Co 6.20 3.58 -1.94; Co 4.96 5.72 -1.94; Co 3.72 7.87 -1.94; Co 1.24 0.71 0.00; Co 0.00 2.86 0.00; Co -1.24 5.01 0.00; Co -2.48 7.15 0.00; Co 3.72 0.72 0.00; Co 2.47 2.86 0.00; Co 1.24 5.01 0.00; Co 0.00 7.15 0.00; Co 6.19 0.71 0.00; Co 4.95 2.86 0.00; Co 3.72 5.01 0.00; Co 2.48 7.15 0.00; Co 8.67 0.71 0.00; Co 7.43 2.86 0.00; Co 6.19 5.01 0.00; Co 4.95 7.15 0.00"}, "layers": [{"copies": 1, "per_nm²": 1.2, "each_further_copy_eV": {"rev-vdW-DF2": 5.17, "r²SCAN+rVV10": 5.82, "optB88-vdW": 5.1, "RPBE": 6.48, "range": "1.38 eV, 24% of their mean size (0.72 eV without RPBE)", "signs": "agree"}, "in_rev-vdW-DF2": {"copies_by_their_bonds": {"Co to 3 Co": 1}, "bonds_to_the_slab_Å": {"Co–Co": "2.26 to 2.29"}, "mean_bader_charge_e": 0.09, "work_function_eV": 4.43, "moment_of_the_cell_μB": {"clean": 106.89, "with_it": 106.92}, "largest_move_of_a_slab_atom_Å": 0.08, "structure_Å": "Co 3.69 7.88 1.71; C 2.70 8.57 3.44; C 4.05 9.03 3.44; C 4.91 7.89 3.43; C 4.09 6.72 3.43; C 2.72 7.14 3.43"}}, {"copies": 2, "per_nm²": 2.4, "each_further_copy_eV": {"rev-vdW-DF2": 5.42, "r²SCAN+rVV10": 5.94, "optB88-vdW": 5.46, "RPBE": 7.46, "range": "2.04 eV, 34% of their mean size (0.52 eV without RPBE)", "signs": "agree"}, "mean_of_all_copies_eV": {"rev-vdW-DF2": 5.29, "r²SCAN+rVV10": 5.88, "optB88-vdW": 5.28, "RPBE": 6.97}, "in_rev-vdW-DF2": {"copies_by_their_bonds": {"Co to 4 Co": 1, "C to 1 Co (×2); C to 3 Co; Co to 4 Co": 1}, "bonds_to_the_slab_Å": {"Co–Co": "2.17 to 2.78", "C–Co": "2.07 to 2.30"}, "to_the_nearest_other_copy_Å": "2.37", "contacts_of_bonding_length_between_copies": {"Co–Co": 1}, "mean_bader_charge_e": -0.22, "work_function_eV": 3.97, "moment_of_the_cell_μB": {"clean": 106.89, "with_it": 108.06}, "largest_move_of_a_slab_atom_Å": 0.15, "structure_Å": "Co 4.97 5.01 1.88; C 4.90 6.46 3.41; C 5.82 5.43 3.77; C 5.10 4.20 3.84; C 3.73 4.47 3.51; C 3.61 5.87 3.26; Co -2.93 3.74 1.78; C -2.05 2.09 2.79; C -1.22 3.25 2.84; C 0.05 2.94 2.16; C 0.02 1.52 1.80; C -1.32 1.01 2.13"}}, {"copies": 3, "per_nm²": 3.5, "each_further_copy_eV": {"rev-vdW-DF2": 5.17, "r²SCAN+rVV10": 5.63, "optB88-vdW": 4.98, "RPBE": 6.96, "range": "1.98 eV, 35% of their mean size (0.65 eV without RPBE)", "signs": "agree"}, "mean_of_all_copies_eV": {"rev-vdW-DF2": 5.25, "r²SCAN+rVV10": 5.8, "optB88-vdW": 5.18, "RPBE": 6.97}, "in_rev-vdW-DF2": {"copies_by_their_bonds": {"Co to 3 Co": 2, "C to 1 Co (×2); C to 3 Co; Co to 3 Co": 1}, "bonds_to_the_slab_Å": {"Co–Co": "2.27 to 2.54", "C–Co": "2.17 to 2.36"}, "to_the_nearest_other_copy_Å": "2.44 to 2.48", "contacts_of_bonding_length_between_copies": {"Co–Co": 2}, "mean_bader_charge_e": -0.17, "work_function_eV": 4.01, "moment_of_the_cell_μB": {"clean": 106.89, "with_it": 110.51}, "largest_move_of_a_slab_atom_Å": 0.18, "structure_Å": "Co 0.05 5.59 1.86; C -0.65 6.51 3.70; C 0.19 7.44 3.02; C 1.49 6.84 2.92; C 1.44 5.56 3.52; C 0.12 5.35 4.01; Co 8.40 3.71 1.84; C 6.03 4.96 2.33; C 6.71 3.92 3.08; C 5.90 2.76 3.04; C 4.73 3.01 2.28; C 4.78 4.41 1.83; Co -0.32 1.54 1.90; C -1.08 0.62 3.72; C -0.45 1.87 4.03; C 0.93 1.78 3.65; C 1.15 0.48 3.09; C -0.10 -0.23 3.14"}}, {"copies": 4, "per_nm²": 4.7, "each_further_copy_eV": {"rev-vdW-DF2": 7.1, "r²SCAN+rVV10": 7.26, "optB88-vdW": 7.11, "RPBE": 9.68, "range": "2.58 eV, 33% of their mean size (0.16 eV without RPBE)", "signs": "agree"}, "mean_of_all_copies_eV": {"rev-vdW-DF2": 5.71, "r²SCAN+rVV10": 6.16, "optB88-vdW": 5.66, "RPBE": 7.64}, "in_rev-vdW-DF2": {"copies_by_their_bonds": {"Co to 3 Co": 2, "C to 1 Co (×2); C to 3 Co; Co to 3 Co; H to 1 Co": 2}, "bonds_to_the_slab_Å": {"Co–Co": "2.26 to 2.77", "C–Co": "2.08 to 2.35", "H–Co": "1.78"}, "to_the_nearest_other_copy_Å": "2.32 to 2.47", "contacts_of_bonding_length_between_copies": {"Co–Co": 3, "C–Co": 1}, "mean_bader_charge_e": -0.24, "work_function_eV": 3.94, "moment_of_the_cell_μB": {"clean": 106.89, "with_it": 112.26}, "largest_move_of_a_slab_atom_Å": 0.14, "structure_Å": "Co 1.31 6.24 2.00; C 0.44 7.77 3.13; C 0.08 6.66 3.96; C 1.24 6.21 4.62; C 2.33 6.98 4.19; C 1.85 7.96 3.28; Co 3.53 2.47 2.14; C 2.63 2.18 4.19; C 2.78 3.54 3.77; C 4.19 3.83 3.70; C 4.87 2.64 4.06; C 3.92 1.64 4.36; Co 1.48 3.78 1.86; C -0.13 2.52 2.46; C -1.28 1.97 1.68; C -2.45 2.69 2.15; C -2.04 3.61 3.16; C -0.69 3.46 3.40; Co -2.55 9.02 1.81; C -2.62 6.75 2.28; C -3.05 7.70 3.27; C -4.46 7.81 3.19; C -4.96 6.88 2.25; C -3.83 6.15 1.69"}}], "denser_layers": "With 5 copies PET-MAD's relaxations left no such layer: a copy rose out of contact with the slab (33 starts); a copy broke up (20 starts); two copies came within bonding distance (11 starts). DFT didn't try that count. So the last row is where the search ended, and a real layer may saturate before or after it.", "unevenness": "In rev-vdW-DF2 these counts lie above patches of a thinner and a denser layer: 2 (0.13 eV a cell). Either the copies gather into islands, or the cell or the search missed a lower arrangement.", "whether_the_methods_agree_on_further_copies": {"margin_eV": 0.05, "on_each_member's_sign": {"agree": 4, "disagree": 0}, "on_each_pair's_order": {"agree": 5, "disagree": 1}}, "doubts": ["Some of these results are doubtful; see the notes after them."], "notes_on_the_results": {"doubts": ["The layer of 2 changes the cell's moment by +1.2 μB in rev-vdW-DF2, but by +3.3 in r²SCAN+rVV10, so their magnetic states may differ.", "The layer of 3 changes the cell's moment by +3.6 μB in rev-vdW-DF2, but by +5.9 in r²SCAN+rVV10, so their magnetic states may differ.", "The layer of 4 changes the cell's moment by +5.4 μB in rev-vdW-DF2, but by +8.1 in r²SCAN+rVV10, so their magnetic states may differ."]}, "run_times": ["a search for a fragment's layers with the learned potential PET-MAD (119 atoms): 2,357 s on 16 vCPUs (AMD EPYC).", "anneals by molecular dynamics, and relaxations with a learned potential, and not DFT, 4 runs (75 to 108 atoms): 78 to 164 s each on one shared H100.", "relaxations with a learned potential, and not DFT, 4 runs (75 to 108 atoms): 2 to 3 s each on one shared H100.", "rev-vdW-DF2 relaxation of a slab in our DFT code, 17 runs (64 to 108 atoms): 82 to 1,463 s each on 16 vCPUs (AMD EPYC, Intel Xeon).", "rev-vdW-DF2 single point on a slab in our DFT code, with a search for lower electronic states, 5 runs (64 to 97 atoms): 125 to 496 s each on 16 vCPUs (AMD EPYC, Intel Xeon).", "r²SCAN+rVV10 single point on a slab in our DFT code, with a search for lower electronic states, 4 runs (64 to 97 atoms): 281 to 565 s each on 16 vCPUs (AMD EPYC, Intel Xeon).", "optB88-vdW single point on a slab in our DFT code, with a search for lower electronic states, 4 runs (64 to 97 atoms): 136 to 575 s each on 16 vCPUs (AMD EPYC, Intel Xeon).", "RPBE single point on a slab in our DFT code, with a search for lower electronic states, 4 runs (64 to 97 atoms): 103 to 377 s each on 16 vCPUs (AMD EPYC, Intel Xeon).", "rev-vdW-DF2 single point on a slab in our DFT code, with a search for lower electronic states (108 atoms): 132 s on 32 vCPUs (Intel Xeon).", "r²SCAN+rVV10 single point on a slab in our DFT code, with a search for lower electronic states (108 atoms): 277 s on 32 vCPUs (Intel Xeon).", "optB88-vdW single point on a slab in our DFT code, with a search for lower electronic states (108 atoms): 257 s on 32 vCPUs (Intel Xeon).", "RPBE single point on a slab in our DFT code, with a search for lower electronic states (108 atoms): 114 s on 32 vCPUs (Intel Xeon)."]}